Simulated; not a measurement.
{"formula": "Hf6MoZn5", "space_group": "Cmmm", "property": "plasma frequency and Fermi velocity", "method": {"name": "r²SCAN", "program": "The DFT code and BoltzTraP2 26.3.1", "known_error": "In our tests on 28 metals, its plasma frequencies missed the measured ones by 13% in the median and were mostly too high, most of all in the magnets Fe and FeSn, at 1.7 and 2.6 times the measured."}, "notes": ["BoltzTraP2 interpolated the bands from 430 irreducible k-points. The sums over the Fermi surface are at 300 K, without spin–orbit coupling. The plasma frequency is Drude's, unscreened. All electrons are taken to have one mean free path λ, which isn't calculated. Correlations that make electrons heavier are left out."], "values": {"plasma_frequency_eV": 2.61, "rms_fermi_velocity_1e5_m_per_s": 2.71, "resistivity_times_mean_free_path_1e-16_ohm_m2": 20.6, "lowest_plasma_frequency_eV": 2.02, "highest_plasma_frequency_eV": 3.09, "resistivity_times_mean_free_path_along_best_axis_1e-16_ohm_m2": 15.3, "resistivity_times_mean_free_path_along_worst_axis_1e-16_ohm_m2": 31.8}, "structure": {"cell": {"a": 4.67, "b": 13.975, "c": 6.566}, "sites": [["Hf", "4k", 0, 0, 0.2498], ["Hf", "8n", 0, 0.3342, 0.2474], ["Mo", "2b", 0.5, 0, 0], ["Zn", "2c", 0.5, 0, 0.5], ["Zn", "4i", 0, 0.1625, 0], ["Zn", "4j", 0, 0.1687, 0.5]], "relaxed_in": "r²SCAN", "starting_structure": "a calculated one from the Alexandria database"}, "ground_state": {"method": "r²SCAN", "program": "dft", "energy_above_hull_meV_per_atom": 0, "magnetic_order": "none"}, "notes_on_the_results": {"notes": ["The plasma frequency is 3.09 eV along a, 2.62 along c and 2.02 along b, with a root mean square of 2.61. On their own k-mesh, these sums have 0.63 states per eV and atom at the Fermi level.", "The resistivity times λ is 15.3 × 10⁻¹⁶ Ω m² along a, 20.6 along c and 31.8 along b, with a harmonic mean of 20.6."]}, "run_times": {"this_property": ["r²SCAN single point with band energies, 5 runs (12 atoms, 192 k-points): from 12 s (bands at 72 k-points) to 32 s (bands at 320 k-points) on 16 vCPUs (AMD EPYC), summing to 1.9 min.", "BoltzTraP2, band interpolation and Boltzmann transport, 3 runs (12 atoms, 6 bands): from 2 s (72 irreducible k-points) to 3 s (430 irreducible k-points) on 4 vCPUs (Intel Xeon), summing to 7 s.", "Together these used 31 vCPU-minutes."]}}